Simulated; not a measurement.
{"formula": "CaFeInO4", "space_group": "Cmcm", "property": "band gap and magnetic moments under pressure", "method": {"name": "r²SCAN+U (U = 2.5 eV on Fe), from cells of slightly less and more volume with the shape and atoms relaxed, at 0 K", "program": "dft", "known_error": "In our tests of r²SCAN on nine mostly stiff crystals without moments, the gap's dE/d ln V was on average 1.0 eV from the measured one and its dE/dP 7 meV per GPa, though a soft crystal's error per GPa can be many times that, and those tests say nothing of a magnet's slopes."}, "notes": ["The remaining notes are on the crystal's structure and ground state.", "In our tests on oxides, the gap in r²SCAN with a U missed measured ones by 0.5 eV on average, and was about as often too wide as too narrow.", "r²SCAN+U can choose the wrong magnetic order, or give one to a crystal that really has none."], "structure": {"cell": {"a": 6.122, "b": 9.593, "c": 6.683}, "sites": [["Ca", "4a", 0, 0, 0], ["Fe", "4c", 0, 0.3526, 0.25], ["In", "4c", 0, 0.6561, 0.25], ["O", "8f", 0, 0.2432, 0.0185], ["O", "8g", 0.2291, 0.4898, 0.25]], "relaxed_in": "r²SCAN+U (U = 2.5 eV on Fe)", "starting_structure": "a calculated one from the Alexandria database"}, "values": {"gap_slope_with_pressure_meV_per_GPa": null, "gap_slope_with_log_volume_eV": null, "least_direct_gap_slope_with_log_volume_eV": null, "log_moment_slope_with_log_volume": null, "hydrostatic_bulk_modulus_GPa": null}, "ground_state": {"method": "r²SCAN+U", "program": "dft", "energy_above_hull_meV_per_atom": 128, "band_gap_eV": 2.09, "magnetic_order": "antiferromagnetic"}, "notes_on_the_results": {"notes": ["Under pressure the cell's shape doesn't follow smoothly, so the numbers that follow may be far off, and don't count as results. With 2% less and more volume (steps of 0.02 in ln V), and the shape and atoms relaxed, in the same magnetic order, the pressure changes by +1.83 and −2.28 GPa, which is a bulk modulus of 103 GPa. Each 1% of volume changes a by 0.57%, b by 0.19% and c by 0.24%. The r²SCAN+U gap changes by +14 meV when squeezed and by +8 meV when stretched. Those make no single slope. The squeezed side alone gives a dE/d ln V of −0.71 eV and the stretched side 0.38, and neither counts as a result. The least direct gap changes by +15 meV when squeezed and by +7 meV when stretched. Those make no single slope. The squeezed side alone gives a dE/d ln V of −0.74 eV and the stretched side 0.36, and neither counts as a result. The integral of the spin density's size, which is 0.72 μB per atom, changes by −0.05% when squeezed and by +0.03% when stretched, so d ln m/d ln V is 0.02."]}, "run_times": {"this_property": ["r²SCAN+U relaxation in a fixed cell, 9 runs (28 atoms, 96 k-points, spin-polarised): from 29 s (5 steps) to 2.3 min (4 steps) on 16 vCPUs, summing to 11 min.", "r²SCAN+U single point with band energies, 3 runs (28 atoms, 96 k-points, bands at 32 k-points, spin-polarised): 34 to 89 s each on 16 vCPUs (Intel Xeon), summing to 2.6 min.", "Together these used 3.6 vCPU-hours."]}}